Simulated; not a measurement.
{"formula": "TlUO3F", "space_group": "P2_1/m", "property": "effective masses", "method": {"name": "r²SCAN without spin–orbit coupling or phonons, as the bare bands' conductivity masses, averaged over each edge's carriers at 300 K", "program": "The DFT code and BoltzTraP2 26.3.1"}, "notes": ["A carrier's mass is the harmonic mean over directions.", "The distance to the next band is the least at one k-point, among the states within 0.1 eV of the edge.", "Values are capped at 50 mₑ. A heavier mass is only rough, and the interpolation's noise can make it far too light.", "In reality an actinide's 5f bands are much changed by spin–orbit coupling and by correlation, which are left out, so the figures for any edge that is made of them are only a rough guide.", "Coordinates of k are in the reciprocal axes of the conventional cell.", "The remaining notes are on the crystal's structure and ground state.", "Where empty 5f levels set the gap, that in r²SCAN can be far narrower than a hybrid functional's, and we haven't tested it against measurement.", "With spin–orbit coupling a gap in r²SCAN is usually too narrow, so it needn't be nearer the real one than the gap without."], "caution": "Some of these results are doubtful; see the notes after them.", "structure": {"cell": {"a": 7.297, "b": 4.115, "c": 8.337, "beta": 127.24}, "sites": [["Tl", "2e", 0.2446, 0.25, 0.2543], ["U", "2e", 0.2767, 0.25, 0.7744], ["O", "2e", 0.085, 0.25, 0.8505], ["O", "2e", 0.4514, 0.25, 0.6813], ["O", "2e", 0.5697, 0.25, 0.1059], ["F", "2e", 0.9775, 0.25, 0.4115]], "relaxed_in": "r²SCAN", "starting_structure": "a calculated one, made by putting other elements into a structure from the Materials Project or the Crystallography Open Database and relaxing it with the learned potential PET-OMat"}, "values": {"electron_mass_mₑ": 25, "electron_masses_by_direction_mₑ": {"along b": 11, "at 19° from the normal to the ab plane": 35, "at 19° from a": "over 50"}, "electron_density_of_states_mass_mₑ": 28, "effective_density_of_conduction_states_at_300_K_per_cm3": 3.8e+21, "conduction_bottom_at": "near k = (0.01, 0.18, 0.49)", "distance_to_the_next_conduction_band_eV": 0.0, "hole_mass_mₑ": 6.3, "hole_masses_by_direction_mₑ": {"at 2° from a": 3.4, "along b": 7.5, "at 2° from the normal to the ab plane": 23}, "hole_density_of_states_mass_mₑ": 6.6, "effective_density_of_valence_states_at_300_K_per_cm3": 4.3e+20, "valence_top_at": "zone-boundary point k = (0.5, 0, 0)", "distance_to_the_next_valence_band_eV": 0.35}, "ground_state": {"method": "r²SCAN", "program": "dft", "energy_above_hull_meV_per_atom": 0, "magnetic_order": "none"}, "notes_on_the_results": {"notes": ["Electrons, whose edge lies at a point near k = (0.01, 0.18, 0.49): 11.1 mₑ along b, 35.4 at 19° from the normal to the ab plane and 7700 at 19° from a, with a harmonic mean of 25.3. Their density-of-states mass, with all bands and valleys, is 28.2 mₑ. At the edge's own wavevector, the next band lies 0.03 eV higher. Among the states within 0.1 eV of the edge, that vertical distance falls to zero.", "HSE06 puts the conduction bottom near k = (0.5, 0.17, 0), so the electrons' masses may differ from these.", "HSE06 puts the valence top near k = (0.5, 0.17, 0), so the holes' masses may differ from these.", "The remaining notes are on the crystal's structure and ground state.", "The crystal's relaxation moved far from the starting structure."], "on_the_method": {"known_error": "We have no test on bands as narrow as its electrons' and holes', whose masses depend strongly on the functional, and whose real carriers often hop as small polarons."}}, "run_times": {"this_property": ["r²SCAN single point with band energies, 2 runs (12 atoms, 54 k-points): 15 s (bands at 1 k-point) and 26 s (bands at 78 k-points) on 4 vCPUs (Intel Xeon).", "r²SCAN single point with band energies, 4 runs (12 atoms, 54 k-points): from 8 s (bands at 115 k-points) to 19 s (bands at 320 k-points) on 16 vCPUs (Intel Xeon), summing to 58 s.", "BoltzTraP2, band interpolation and Boltzmann transport (12 atoms, 8 bands, 442 irreducible k-points): 7 s on 4 vCPUs (AMD EPYC).", "Together these used 19 vCPU-minutes."]}}